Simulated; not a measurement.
{"formula": "Li5RuO6", "space_group": "C2/m", "property": "relaxed structure and formation energy", "method": {"name": "r²SCAN", "program": "dft", "known_error": "On oxides and halides in our tests, it missed measured formation enthalpies by 0.07 eV per atom and volumes by 1% on average. Its competing phases and elements may have used any of our builds. Put on one zero, their energies agreed within 0.13 meV per atom in nine of ten, but about one magnetic run in fifty ended in another state."}, "notes": ["A learned potential took the relaxation's first steps, and DFT finished it. No distortion of lower symmetry was looked for, except any that an order of spins or orbitals brings, so the crystal may be unstable against one.", "The hull is built from a list of measured and predicted phases of these elements, in the same method. Most of those were relaxed by a learned potential and then loosely by DFT, which in a few left the potential's cell as it was.", "In our tests the cohesive energies of 22 transition metals missed by 0.4 eV per atom on average, and a compound carries its elements' errors in proportion.", "The states at the Fermi level are averaged over about 0.1 eV.", "A label such as Li1 counts that element's sites, in the structure's order.", "The formation energy is relative to bcc Li, hcp Ru and O₂ molecules.", "Our list of phases has no other structure of this formula, so none was compared.", "Without a U, r²SCAN can turn an insulating oxide or halide with moments into a metal.", "The calculation leaves out spin–orbit coupling, which is strong on Ru, and can change or remove the moments, and with them the order and any gap.", "r²SCAN can give a metal moments that are too large, or that the real one lacks, and can choose the wrong order."], "values": {"formation_energy_eV_per_atom": -1.716, "energy_above_hull_meV_per_atom": 11, "cohesive_energy_eV_per_atom": 4.32, "band_gap_eV": 0.0, "states_at_fermi_level_per_eV_per_atom": 0.31, "unenhanced_sommerfeld_coefficient_mJ_per_K2_per_mol_of_atoms": 0.73, "density_g_per_cm3": 3.83, "volume_Å3_per_atom": 8.38, "magnetic_order": "ferromagnetic", "kind_of_order_is_decided_in_this_method": true, "net_moment_μB_per_formula_unit": 1.0, "dimensions_of_bonding": 3, "is_polar": false, "nearest_neighbours_Å": {"Ru–O": 1.87, "Li–O": 2.02}, "neighbours": {"Li1": "6 O (4 at 2.02 and 2 at 2.20 Å) [LiO₆ octahedron, angles 83 to 97°]", "Li2": "6 O (2 at 2.03 and 4 at 2.10 Å) [LiO₆ octahedron, angles 80 to 95°]", "Li3": "6 O (2 at 2.03 and 4 at 2.05 Å) [LiO₆ octahedron, angles 81 to 94°]", "Ru": "6 O (2 at 1.87 and 4 at 1.90 Å) [RuO₆ octahedron]", "O1": "1 Ru at 1.87 Å and 5 Li (2 at 2.05, 2 at 2.10 and 1 at 2.20 Å)", "O2": "1 Ru at 1.90 Å and 5 Li at 2.02 to 2.10 Å"}, "shortest_distances_of_other_pairs_Å": {"Li–Li": 2.78, "Li–Ru": 2.86}, "lowest_mixture_of_other_formulas": [{"formula": "Li4RuO5", "space_group": "C2/c", "share_of_atoms": 0.833, "formation_energy_eV_per_atom": -1.766, "structure_is_from": "OQMD"}, {"formula": "Li2O2", "space_group": "P6_3/mmc", "share_of_atoms": 0.167, "formation_energy_eV_per_atom": -1.528, "structure_is_from": "the Materials Project"}], "energy_above_that_mixture_meV_per_atom": 11}, "structure": {"cell": {"a": 4.99, "b": 8.645, "c": 4.954, "beta": 109.77}, "sites": [["Li", "2a", 0, 0, 0], ["Li", "4g", 0, 0.3221, 0], ["Li", "4h", 0, 0.1681, 0.5], ["Ru", "2d", 0, 0.5, 0.5], ["O", "4i", 0.2708, 0, 0.7302], ["O", "8j", 0.2335, 0.345, 0.7359]], "relaxed_in": "r²SCAN", "before_relaxation": {"source": "a calculated one from the Open Quantum Materials Database", "space_group": "C2/m", "cell": {"a": 5.008, "b": 8.665, "c": 4.972, "beta": 109.95}, "sites": [["Li", "2a", 0, 0, 0], ["Li", "4g", 0, 0.3232, 0], ["Li", "4h", 0, 0.1673, 0.5], ["Ru", "2d", 0, 0.5, 0.5], ["O", "4i", 0.2677, 0, 0.7344], ["O", "8j", 0.2361, 0.3434, 0.7382]]}}, "notes_on_the_results": {"notes": ["Through their 6 O, Li1 and Li2 each share edges with 10 Li and 2 Ru, and corners with 4 Li (Li–O–Li 170 to 173°) and 2 Ru. Through its 6 O, Li3 shares edges with 9 Li and 3 Ru, and corners with 6 Li (Li–O–Li 170 to 173°). Through its 6 O, Ru shares edges with 12 Li, and corners with 6 Li.", "The relaxed crystal is itself among the listed phases, one built by analogy with a form of Li₅OsO₆."]}, "run_times": {"relaxation_and_ground_state": ["The learned potential PET-MAD, first guess at the structure, which DFT may not use (12 atoms): 12 s on 4 vCPUs (AMD EPYC).", "r²SCAN single point, 2 runs (12 atoms): 13 s (100 k-points, spin-polarised) and 19 s (288 k-points, light settings) on 4 vCPUs (Intel Xeon).", "r²SCAN single point, 13 runs (spin-polarised): from 10 s (12 atoms, 288 k-points, light settings) to 72 s (48 atoms, 240 k-points) on 16 vCPUs (Intel Xeon), summing to 5.4 min.", "r²SCAN relaxation, 3 runs (spin-polarised): from 16 s (12 atoms, 448 k-points, 6 steps) to 39 s (48 atoms, 105 k-points, 5 steps) on 16 vCPUs (Intel Xeon), summing to 88 s.", "r²SCAN single point with band energies, 3 runs (12 atoms, 960 k-points, spin-polarised): from 18 s (bands at 34 k-points) to 72 s (bands at 631 k-points) on 16 vCPUs (Intel Xeon), summing to 1.9 min.", "Together these used 2.4 vCPU-hours."]}}